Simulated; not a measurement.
{"formula": "MgSc2TaN4", "space_group": "P2/m", "property": "plasma frequency and Fermi velocity", "method": {"name": "r²SCAN", "program": "The DFT code and BoltzTraP2 26.3.1", "known_error": "In our tests on 28 metals, its plasma frequencies missed the measured ones by 13% in the median and were mostly too high, most of all in the magnets Fe and FeSn, at 1.7 and 2.6 times the measured."}, "notes": ["BoltzTraP2 interpolated the bands from 666 irreducible k-points. The sums over the Fermi surface are at 300 K, without spin–orbit coupling. The plasma frequency is Drude's, unscreened. All electrons are taken to have one mean free path λ, which isn't calculated. Correlations that make electrons heavier are left out."], "values": {"plasma_frequency_eV": 4.77, "rms_fermi_velocity_1e5_m_per_s": 7.87, "resistivity_times_mean_free_path_1e-16_ohm_m2": 17.5, "lowest_plasma_frequency_eV": 4.28, "highest_plasma_frequency_eV": 5.45, "resistivity_times_mean_free_path_along_best_axis_1e-16_ohm_m2": 13.9, "resistivity_times_mean_free_path_along_worst_axis_1e-16_ohm_m2": 21.1}, "structure": {"cell": {"a": 5.398, "b": 3.126, "c": 5.407, "beta": 109.04}, "sites": [["Mg", "1a", 0, 0, 0], ["Sc", "1e", 0.5, 0.5, 0], ["Sc", "1g", 0.5, 0, 0.5], ["Ta", "1f", 0, 0.5, 0.5], ["N", "2m", 0.2417, 0, 0.742], ["N", "2n", 0.242, 0.5, 0.2608]], "relaxed_in": "r²SCAN", "starting_structure": "a calculated one from the Alexandria database"}, "ground_state": {"method": "r²SCAN", "program": "dft", "energy_above_hull_meV_per_atom": 27, "magnetic_order": "none"}, "notes_on_the_results": {"notes": ["The plasma frequency is 5.45 eV along b, 4.48 at 11° from the normal to the bc plane and 4.28 at 11° from c, with a root mean square of 4.77. On their own k-mesh, these sums have 0.15 states per eV and atom at the Fermi level.", "The resistivity times λ is 13.9 × 10⁻¹⁶ Ω m² along b, 19.3 at 15° from the normal to the bc plane and 21.1 at 15° from c, with a harmonic mean of 17.5."]}, "run_times": {"this_property": ["r²SCAN single point with band energies, 3 runs (8 atoms, 540 k-points): from 8 s (bands at 666 k-points) to 11 s (bands at 320 k-points) on 16 vCPUs (AMD EPYC), summing to 28 s.", "BoltzTraP2, band interpolation and Boltzmann transport, 2 runs (8 atoms, 2 bands): 6 s (241 irreducible k-points) and 6 s (666 irreducible k-points) on 4 vCPUs (Intel Xeon).", "Together these used 8.3 vCPU-minutes."]}}